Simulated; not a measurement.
{"formula": "GaTaO4", "space_group": "Pnc2", "property": "orbital make-up of the electronic states", "method": {"name": "r²SCAN, with Löwdin's projections of the states", "program": "our DFT code", "known_error": "In our tests on 61 crystals, our DFT code and VASP agreed within 0.05 eV on a centre and 1 point on a share nine times in ten, but another choice of orbitals often changes a share by 10 to 60% of itself, and typically moves a centre by 0.1 eV, or by 0.3 for an early metal's d and 0.7 for a metal's p."}, "notes": ["Our DFT code projects the states on free atoms' orbitals, made orthogonal by Löwdin's method, and our own script averages over energy, so counts and shares are approximate.", "A shell's centre is the mean energy of the middle 80% of its filled states, over all its element's atoms, and its marks are the means around their 10% and 90% points. Its count includes its share of the bonds, so a formally empty shell has one too.", "What a shell has below the lowest energy that is counted, as in the 2s bands of N, O and F, is left out, so its count can be short.", "Energies are from the valence-band top, and states are counted down to −12 eV, or −17 for Ga 4s. A shell may have gaps between its marks, so its centre is a mean and needn't be a level. Weight in a distant band can pull a mark far out, and the centre too.", "The shares of the highest filled and the lowest empty state are means over any states that are degenerate with them. Those within 0.3 eV can differ, since a flatter band nearby can outweigh that state.", "The rest of the states lies in shells that aren't named, such as most elements' outer s, or in no orbital, as between the atoms. Most metals' empty p shells aren't projected on, so their neighbours' counts and shares take in part of that weight.", "These states are calculated without spin–orbit coupling, which would split Ta 5d.", "The remaining notes are on the crystal's structure and ground state.", "In a wide-gap oxide of Ti, V, Nb, Ta, Mo or W, the gap in r²SCAN is typically 0 to 15% below the measured edge of absorption, by our tests."], "caution": "The crystal's structure or ground state is in some doubt; see the notes after the results.", "structure": {"cell": {"a": 4.935, "b": 4.637, "c": 5.575}, "sites": [["Ga", "2a", 0, 0, 0], ["Ta", "2b", 0.5, 0, 0.3548], ["O", "4c", 0.1776, 0.2294, 0.2796], ["O", "4c", 0.3289, 0.7246, 0.5561]], "relaxed_in": "r²SCAN", "starting_structure": "a calculated one from the Materials Project"}, "values": {"filled_shells": {"Ga 4s": {"electrons_per_atom": 0.5, "centre_eV": -5.84, "lower_mark_eV": -6.9, "upper_mark_eV": -3.0}, "Ga 4p": {"electrons_per_atom": 0.7, "centre_eV": -3.87, "lower_mark_eV": -5.6, "upper_mark_eV": -1.7}, "Ta 5d": {"electrons_per_atom": 2.3, "centre_eV": -3.94, "lower_mark_eV": -5.9, "upper_mark_eV": -1.6}, "O 2p": {"electrons_per_atom": 4.9, "centre_eV": -2.59, "lower_mark_eV": -5.4, "upper_mark_eV": -0.6}}, "shares_within_0.3_eV_of_the_valence_band_top_percent": {"O 2p": 96, "Ta 5d": 2, "the rest": 2}, "shares_within_0.3_eV_of_the_conduction_band_bottom_percent": {"Ta 5d": 70, "O 2p": 13, "Ga 4s": 11, "Ga 4p": 1, "the rest": 5}, "shares_of_the_highest_filled_state_percent": {"O 2p": 98, "Ta 5d": 1, "the rest": 1}, "shares_of_the_lowest_empty_state_percent": {"Ta 5d": 61, "Ga 4s": 19, "O 2p": 14, "the rest": 5}}, "ground_state": {"method": "r²SCAN", "program": "our DFT code", "energy_above_hull_meV_per_atom": 27, "magnetic_order": "none"}, "notes_on_the_results": {"notes": ["The remaining notes are on the crystal's structure and ground state.", "The crystal lies 27 meV per atom above another structure of this formula, one built by analogy with a form of InTaO₄, in space group P2/c."]}, "run_times": {"this_property": ["Our DFT code, r²SCAN single point with density of states (12 atoms, 150 k-points, 1,320-point k-mesh for the density of states): 21 s on 16 vCPUs (AMD EPYC)."]}}